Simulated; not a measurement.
{"formula": "Zr3NiPt2ZnGa2", "space_group": "Amm2", "property": "orbital make-up of the electronic states", "method": {"name": "r²SCAN, with Löwdin's projections of the states", "program": "our DFT code", "known_error": "In our tests on 61 crystals, our DFT code and VASP agreed within 0.05 eV on a centre and 1 point on a share nine times in ten, but another choice of orbitals often changes a share by 10 to 60% of itself, and typically moves a centre by 0.1 eV, or by 0.3 for an early metal's d and 0.7 for a metal's p."}, "notes": ["Our DFT code projects the states on free atoms' orbitals, made orthogonal by Löwdin's method, and our own script averages over energy, so counts and shares are approximate.", "A shell's centre is the mean energy of the middle 80% of its filled states, over all its element's atoms, and its marks are the means around their 10% and 90% points. Its count includes its share of the bonds, so a formally empty shell has one too.", "In our tests against measurement (in arXiv:1505.05245 and arXiv:2007.11150), r²SCAN put the d states of Zn and Cd 1.6 to 3.2 eV too high.", "Energies are from the Fermi level, and states are counted down to −12 eV, or −17 for Zr 4d, Zn 3d, Ga 4s and Ga 4p. A shell may have gaps between its marks, so its centre is a mean and needn't be a level. Weight in a distant band can pull a mark far out, and the centre too.", "Densities of states are of both spins, and are converged to about 5%, except beside narrow peaks and in dips. Those at the Fermi level are averaged over about 0.1 eV, so beside a steep edge they take in its tail.", "The rest of the states lies in shells that aren't named, such as most elements' outer s, or in no orbital, as between the atoms. Most metals' empty p shells aren't projected on, so their neighbours' counts and shares take in part of that weight.", "These states are calculated without spin–orbit coupling, which would split Pt 5d."], "values": {"filled_shells": {"Zr 4d": {"electrons_per_atom": 3.1, "centre_eV": -2.64, "lower_mark_eV": -5.9, "upper_mark_eV": -0.4}, "Ni 3d": {"electrons_per_atom": 8.9, "centre_eV": -2.04, "lower_mark_eV": -3.0, "upper_mark_eV": -1.0}, "Pt 5d": {"electrons_per_atom": 8.8, "centre_eV": -4.18, "lower_mark_eV": -5.3, "upper_mark_eV": -2.6}, "Zn 3d": {"electrons_per_atom": 9.9, "centre_eV": -7.18, "lower_mark_eV": -7.3, "upper_mark_eV": -6.8}, "Ga 4s": {"electrons_per_atom": 1.2, "centre_eV": -6.85, "lower_mark_eV": -9.0, "upper_mark_eV": -2.5}, "Ga 4p": {"electrons_per_atom": 2.5, "centre_eV": -3.04, "lower_mark_eV": -6.5, "upper_mark_eV": -0.5}}, "states_at_the_fermi_level_per_eV_per_atom": 0.38, "mean_states_per_eV_per_atom_in_ranges_from_the_fermi_level": {"−1.5 to 0 eV": 0.64, "−0.3 to 0 eV": 0.57, "0 to 0.3 eV": 0.26, "0 to 1.5 eV": 0.54}, "shares_at_the_fermi_level_percent": {"Zr 4d": 45, "Ga 4p": 17, "Ni 3d": 10, "Pt 5d": 9, "Ga 4s": 1, "the rest": 17}, "states_at_the_fermi_level_per_eV_per_atom_of_its_element": {"Zr 4d": 0.52, "Ni 3d": 0.34, "Pt 5d": 0.15, "Zn 3d": 0.008, "Ga 4s": 0.022, "Ga 4p": 0.3}}, "structure": {"cell": {"a": 3.438, "b": 12.354, "c": 7.145}, "sites": [["Zr", "2a", 0, 0, 0], ["Zr", "4d", 0, 0.1936, 0.4053], ["Ni", "2a", 0, 0, 0.6074], ["Pt", "4e", 0.5, 0.168, 0.1017], ["Zn", "2b", 0.5, 0, 0.3467], ["Ga", "4e", 0.5, 0.1255, 0.7286]], "relaxed_in": "r²SCAN", "starting_structure": "a calculated one from the Open Quantum Materials Database"}, "ground_state": {"method": "r²SCAN", "program": "our DFT code", "energy_above_hull_meV_per_atom": 8, "magnetic_order": "none"}, "notes_on_the_results": {"notes": ["Within 1.5 eV of the Fermi level the density of states, per eV and atom and averaged over about 0.1 eV, is highest (0.83) at +1.30 eV. Within 1.5 eV of the Fermi level it is lowest (0.24) at +0.30 eV."]}, "run_times": {"this_property": ["Our DFT code, r²SCAN single point with density of states (9 atoms, 360 k-points, 2,299-point k-mesh for the density of states): 53 s on 16 vCPUs (AMD EPYC)."]}}